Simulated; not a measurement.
{"material": "amorphous SiO₂/largely crystalline HfO₂ with an oxide layer of 75% Ba and 25% Tb", "family": "dipole layers between amorphous silica and largely crystalline hafnia", "design": {"dopant": "Tb", "codopant": "Ba", "share": 75}, "added_cations_1e14_per_cm2": {"Ba": 5.44, "Tb": 1.81}, "method": "Learned potentials made this structure. NEP89 quenched the two films, and PET-MAD relaxed them, and then, with every mass set to 25 u, melted the middle of the stack at 5000 K, held it at 3200 K for 4.5 ps, cooled it to 1400 K in 9 ps and then to 100 K, and relaxed it. r²SCAN in our DFT code at 500 eV (PAW, Γ point, dipole correction) then relaxed it for up to 12 steps, towards 0.12 eV/Å. Atoms tagged 0 stayed where the potentials put them, and those tagged 2 moved as one body. The undoped stacks' and crystalline oxides' values were calculated beforehand in our DFT code, with the same PAW files. A threshold shift is the vacuum step of a blank, which is the same stack with a layer of HfO₂, less this stack's. The learned potential is poor for open 4f shells, so it melted Y in place of Tb, and only the DFT relaxation tells the two apart. There Tb is trivalent, with its 4f electrons held in the core, so their levels are left out of the gap.", "check_against_measurements": "This method missed its check: for six elements, differences between mean shifts were 0.32 V off, where 0.25 was allowed and predicting no change gives 0.44. That supports a large change's direction, and not its size. The other quantities are unchecked. No measured shift was compared for Ba. No measured shift was compared for Tb.", "limits": "There is no silicon channel, gate metal or fixed charge, and the layer was put at the interface by hand. The potentials have no explicit long-range electrostatics. PET-MAD's energies favour large dipoles more than r²SCAN's do, so it probably exaggerates differences between layers. The slab's free faces can set its gap. The melt's height is fixed by an assumed volume for each oxide, which the added thickness mostly repeats.", "note": "This is one small glass. Its step scatters from glass to glass by 0.6 to 1.2 V, depending on the layer, so only the mean of many is a prediction. A state's shares are as our DFT code divides it among the atoms, and another division would give other shares.", "caution": "Some of these results are doubtful; see the notes after them.", "zero_of_the_shifts": "The blank only adds HfO₂ to HfO₂, which should shift nothing, yet its vacuum step lies 0.26 ± 0.05 V from that of the stack with no layer, for an unknown cause. So the zero of these shifts is unsure by about that much, and those from the blank were mostly more negative than the measured ones.", "threshold_shift_of_all_cells_V": {"mean": -1.059, "standard_error": 0.084, "cells": 127, "mean_from_the_stack_with_no_layer": -0.798}, "r2SCAN": {"vacuum_step_hafnia_less_silica_eV": -0.463, "slab_gap_eV": 4.3, "highest_filled_state_shares": {"O": 0.96, "Si": 0.0, "Hf": 0.04, "Ba": 0.0, "Tb": 0.0}, "lowest_empty_state_shares": {"O": 0.39, "Si": 0.0, "Hf": 0.61, "Ba": 0.0, "Tb": 0.0}, "threshold_shift_V": -0.271, "largest_force_left_eV_per_angstrom": 0.104, "dopants": {"Ba": {"effective_coordination_number": 5.85, "oxygen_bond_angstrom": 2.782, "share_of_its_oxygens_on_Si": 0.85, "share_of_its_oxygens_on_Hf": 0.48}, "Tb": {"effective_coordination_number": 5.21, "oxygen_bond_angstrom": 2.281, "share_of_its_oxygens_on_Si": 0.17, "share_of_its_oxygens_on_Hf": 0.92}}, "Si_O_Si_bridges": 37, "oxygens_on_one_Si": 22, "O_O_bonds": 0}, "structure_from_the_learned_potentials": {"cell_angstrom": [10.5, 10.5, 30.0], "elements": "O O Si O O O O O O O Si O O O Si Si O O Si Si O O Si Si O O Si O Si Si O Si Si Si Si Si O Si Si O Si O Si O O O O O Si O O O O O O Si O O O O O O O Si O O Si O O O O O O Hf Hf Hf O O O Hf O O O O O Hf O O O Hf Hf Hf O O O Hf O O O O O Hf O O O O O O O Hf O O O O Hf O Hf O O Hf Hf O O O Hf O O O O O Hf O Hf Hf Hf Hf O Hf O O O Hf O Hf Ba O Ba O Ba Ba Tb O Ba O O Ba O O O Tb O", "tags": "10100010110100101111011010000011100011111111101011110000100000100001011122112221211122111112122221211212212122121111121221112222222111121112222111111111111111111", "positions_angstrom": [[8.271, 8.882, 10.224], [10.096, 2.97, 6.32], [4.302, 1.664, 14.741], [10.276, 7.886, 8.443], [8.275, 9.634, 7.799], [0.673, 5.413, 7.561], [8.458, 5.106, 10.616], [6.567, 9.819, 5.654], [1.12, 6.368, 10.05], [3.275, 2.597, 11.295], [7.968, 6.648, 6.668], [7.324, 6.138, 14.882], [10.433, 0.871, 7.864], [6.603, 4.826, 8.661], [7.999, 10.108, 11.314], [10.237, 1.318, 6.309], [5.86, 8.479, 15.051], [0.566, 3.388, 14.294], [7.181, 2.391, 11.625], [2.256, 5.415, 10.74], [8.426, 7.992, 5.813], [1.824, 1.92, 9.239], [6.278, 7.022, 15.752], [3.906, 7.888, 8.219], [4.365, 8.35, 9.736], [9.047, 0.356, 5.685], [1.273, 0.52, 8.695], [5.052, 3.951, 6.839], [8.095, 9.594, 6.187], [8.754, 8.41, 8.751], [6.18, 6.442, 10.828], [4.764, 7.312, 10.999], [3.024, 2.86, 9.747], [2.573, 0.771, 6.155], [4.541, 2.48, 7.29], [5.128, 10.182, 6.32], [5.168, 2.701, 15.66], [10.43, 5.875, 17.616], [0.514, 10.159, 11.592], [1.387, 0.849, 12.267], [6.835, 5.038, 10.268], [4.606, 8.128, 12.344], [1.247, 4.083, 15.615], [2.57, 4.376, 9.518], [3.688, 6.137, 10.917], [2.347, 10.496, 7.591], [7.319, 2.457, 13.2], [4.578, 6.407, 8.07], [9.413, 3.746, 10.319], [0.639, 8.765, 12.346], [7.49, 9.34, 12.629], [8.442, 2.528, 10.647], [7.896, 7.128, 8.238], [5.435, 1.147, 7.002], [3.135, 2.264, 6.494], [9.962, 4.317, 7.282], [5.189, 0.592, 13.842], [4.354, 2.448, 8.896], [2.32, 7.533, 7.98], [6.473, 6.124, 6.311], [8.878, 5.3, 6.558], [1.109, 0.936, 5.474], [6.824, 0.789, 11.108], [0.96, 6.769, 8.455], [9.624, 3.639, 8.729], [4.681, 8.892, 7.205], [5.628, 5.337, 7.462], [1.072, 10.055, 9.984], [3.78, 10.468, 5.396], [9.472, 0.23, 11.509], [0.202, 3.573, 11.22], [3.227, 2.454, 13.842], [5.776, 5.656, 22.594], [7.031, 2.154, 24.175], [10.432, 2.327, 20.46], [8.149, 0.96, 17.993], [8.499, 5.658, 22.78], [5.777, 2.154, 22.593], [5.739, 0.405, 24.55], [6.885, 10.01, 14.49], [5.737, 7.411, 24.549], [3.754, 0.426, 20.96], [2.068, 4.881, 12.249], [9.115, 5.593, 18.505], [0.484, 3.906, 24.542], [9.615, 7.406, 23.068], [4.445, 3.682, 20.999], [2.704, 7.329, 20.754], [9.573, 4.14, 20.987], [5.135, 1.127, 17.44], [9.93, 9.228, 16.535], [7.033, 9.153, 24.175], [8.73, 9.182, 14.998], [3.251, 2.157, 22.789], [5.779, 9.151, 22.592], [9.613, 3.906, 23.067], [0.485, 0.406, 24.542], [1.228, 5.789, 18.625], [8.501, 9.155, 22.781], [4.862, 8.195, 19.529], [10.2, 7.116, 20.86], [4.363, 7.409, 23.08], [3.599, 10.335, 18.252], [8.18, 7.404, 24.598], [2.925, 3.906, 24.602], [6.408, 0.036, 18.795], [5.737, 3.908, 24.55], [6.936, 0.515, 16.242], [8.178, 3.906, 24.594], [1.776, 9.155, 24.175], [1.423, 1.646, 19.357], [0.483, 7.406, 24.542], [6.773, 7.455, 17.256], [1.199, 9.247, 19.317], [8.385, 5.752, 20.305], [4.838, 6.276, 15.788], [3.114, 2.324, 20.429], [0.527, 5.65, 22.586], [10.322, 7.311, 16.896], [1.777, 5.654, 24.174], [7.032, 5.656, 24.175], [6.739, 2.466, 17.883], [8.7, 2.156, 19.477], [4.286, 2.422, 18.768], [9.614, 0.407, 23.069], [3.249, 9.159, 22.789], [2.924, 0.407, 24.604], [3.249, 5.658, 22.788], [0.524, 2.154, 22.587], [8.18, 0.405, 24.597], [4.365, 0.407, 23.08], [9.829, 0.379, 20.974], [9.987, 9.053, 20.166], [3.216, 9.241, 19.912], [6.658, 8.505, 18.917], [4.365, 3.908, 23.078], [3.7, 0.692, 15.919], [1.543, 2.859, 12.608], [6.247, 3.727, 11.122], [0.526, 9.151, 22.587], [8.497, 2.155, 22.781], [1.778, 2.156, 24.174], [2.923, 7.406, 24.602], [1.43, 5.887, 20.675], [4.085, 0.098, 11.487], [6.765, 4.864, 19.886], [4.467, 4.814, 13.548], [1.253, 9.606, 16.008], [3.041, 8.244, 14.825], [3.742, 4.863, 17.579], [6.355, 2.88, 20.094], [9.868, 0.826, 16.974], [9.208, 7.264, 13.078], [1.715, 3.82, 20.678], [7.861, 7.742, 20.283], [7.888, 3.576, 15.483], [1.928, 3.006, 16.625], [10.427, 4.723, 16.438], [8.85, 9.445, 18.472], [1.764, 0.898, 17.227], [2.306, 5.27, 15.315]]}, "structure_after_r2SCAN": {"cell_angstrom": [10.5, 10.5, 30.0], "elements": "O O Si O O O O O O O Si O O O Si Si O O Si Si O O Si Si O O Si O Si Si O Si Si Si Si Si O Si Si O Si O Si O O O O O Si O O O O O O Si O O O O O O O Si O O Si O O O O O O Hf Hf Hf O O O Hf O O O O O Hf O O O Hf Hf Hf O O O Hf O O O O O Hf O O O O O O O Hf O O O O Hf O Hf O O Hf Hf O O O Hf O O O O O Hf O Hf Hf Hf Hf O Hf O O O Hf O Hf Ba O Ba O Ba Ba Tb O Ba O O Ba O O O Tb O", "tags": "10100010110100101111011010000011100011111111101011110000100000100001011122112221211122111112122221211212212122121111121221112222222111121112222111111111111111111", "positions_angstrom": [[8.254, 8.861, 10.211], [10.096, 2.97, 6.32], [4.307, 1.435, 14.697], [10.276, 7.886, 8.443], [8.275, 9.634, 7.799], [0.673, 5.413, 7.561], [8.417, 5.043, 10.64], [6.567, 9.819, 5.654], [1.124, 6.346, 10.044], [3.305, 2.577, 11.296], [7.968, 6.648, 6.668], [7.312, 5.861, 14.706], [10.433, 0.871, 7.864], [6.603, 4.826, 8.661], [7.951, 10.089, 11.291], [10.237, 1.318, 6.309], [5.785, 8.131, 14.994], [0.578, 3.109, 14.265], [7.088, 2.359, 11.533], [2.246, 5.378, 10.738], [8.426, 7.992, 5.813], [1.83, 1.896, 9.273], [6.281, 6.681, 15.646], [3.906, 7.888, 8.219], [4.353, 8.317, 9.746], [9.047, 0.356, 5.685], [1.273, 0.52, 8.695], [5.052, 3.951, 6.839], [8.095, 9.594, 6.187], [8.754, 8.41, 8.751], [6.174, 6.414, 10.836], [4.746, 7.267, 11.009], [3.037, 2.839, 9.754], [2.573, 0.771, 6.155], [4.541, 2.48, 7.29], [5.128, 10.182, 6.32], [5.137, 2.477, 15.628], [10.453, 5.57, 17.523], [0.427, 10.099, 11.527], [1.351, 0.752, 12.197], [6.801, 5.009, 10.262], [4.576, 8.07, 12.353], [1.268, 3.77, 15.596], [2.546, 4.341, 9.512], [3.687, 6.077, 10.916], [2.347, 10.496, 7.591], [7.212, 2.537, 13.097], [4.578, 6.407, 8.07], [9.355, 3.674, 10.309], [0.463, 8.678, 12.218], [7.446, 9.256, 12.556], [8.314, 2.487, 10.509], [7.896, 7.128, 8.238], [5.435, 1.147, 7.002], [3.135, 2.264, 6.494], [9.962, 4.317, 7.282], [5.25, 0.42, 13.796], [4.354, 2.448, 8.896], [2.32, 7.533, 7.98], [6.473, 6.124, 6.311], [8.878, 5.3, 6.558], [1.109, 0.936, 5.474], [6.753, 0.745, 11.081], [0.96, 6.769, 8.455], [9.624, 3.639, 8.729], [4.681, 8.892, 7.205], [5.628, 5.337, 7.462], [1.008, 10.017, 9.932], [3.78, 10.468, 5.396], [9.407, 0.249, 11.475], [0.097, 3.43, 11.251], [3.233, 2.2, 13.774], [5.746, 5.291, 22.44], [7.001, 1.789, 24.021], [10.419, 1.968, 20.317], [8.141, 0.579, 17.89], [8.469, 5.293, 22.626], [5.747, 1.79, 22.439], [5.709, 0.04, 24.396], [6.81, 9.668, 14.45], [5.707, 7.046, 24.396], [3.769, 0.056, 20.813], [2.018, 4.798, 12.22], [9.124, 5.332, 18.397], [0.454, 3.542, 24.388], [9.585, 7.041, 22.914], [4.406, 3.347, 20.851], [2.739, 6.959, 20.655], [9.527, 3.772, 20.842], [5.124, 0.749, 17.358], [9.913, 8.878, 16.391], [7.003, 8.788, 24.021], [8.658, 8.838, 14.894], [3.221, 1.792, 22.636], [5.749, 8.786, 22.438], [9.584, 3.541, 22.913], [0.455, 0.041, 24.388], [1.259, 5.479, 18.512], [8.471, 8.79, 22.628], [4.845, 7.802, 19.317], [10.202, 6.752, 20.71], [4.333, 7.044, 22.926], [3.59, 9.954, 18.121], [8.15, 7.039, 24.444], [2.896, 3.541, 24.448], [6.408, -0.361, 18.683], [5.708, 3.544, 24.396], [6.916, 0.195, 16.151], [8.148, 3.541, 24.44], [1.746, 8.79, 24.021], [1.424, 1.258, 19.256], [0.454, 7.041, 24.388], [6.832, 7.086, 17.13], [1.21, 8.873, 19.199], [8.36, 5.395, 20.187], [4.882, 5.871, 15.714], [3.095, 1.952, 20.311], [0.497, 5.285, 22.432], [10.382, 6.973, 16.741], [1.747, 5.289, 24.02], [7.002, 5.291, 24.021], [6.723, 2.082, 17.806], [8.707, 1.808, 19.328], [4.288, 2.039, 18.678], [9.584, 0.042, 22.915], [3.219, 8.794, 22.635], [2.895, 0.042, 24.45], [3.219, 5.293, 22.634], [0.494, 1.789, 22.434], [8.15, 0.04, 24.443], [4.335, 0.042, 22.927], [9.809, 0.02, 20.824], [10.001, 8.688, 20.04], [3.228, 8.862, 19.783], [6.669, 8.119, 18.799], [4.335, 3.544, 22.924], [3.702, 0.414, 15.822], [1.527, 2.743, 12.562], [6.148, 3.695, 11.033], [0.496, 8.786, 22.433], [8.467, 1.79, 22.627], [1.748, 1.791, 24.02], [2.893, 7.041, 24.449], [1.441, 5.529, 20.554], [4.0, 0.015, 11.559], [6.754, 4.516, 19.69], [4.602, 4.48, 13.453], [1.23, 9.251, 15.85], [2.962, 7.703, 14.838], [3.825, 4.47, 17.533], [6.352, 2.516, 19.996], [9.861, 0.444, 16.871], [9.055, 7.083, 12.846], [1.681, 3.461, 20.525], [7.819, 7.372, 20.203], [7.879, 3.34, 15.466], [1.942, 2.673, 16.576], [10.431, 4.373, 16.399], [8.854, 9.051, 18.348], [1.764, 0.529, 17.109], [2.314, 4.964, 15.292]]}, "notes_on_the_results": {"known_limit": "Where our DFT code holds a lanthanide's 4f shell in the core, it uses pslibrary's PAW files with an added f projector. That projector was set by agreement with VASP, so a repeat in VASP isn't wholly independent. "}, "run_times": ["melt and quench of 2 cells with the learned potential PET-MAD, 64 runs (161 atoms): 2,252 to 5,806 s each on 4 vCPUs (AMD EPYC, Intel Xeon).", "r²SCAN relaxation in our DFT code, 127 runs (161 atoms): 147 to 1,047 s each on 16 vCPUs (AMD EPYC, Intel Xeon).", "HSE06 single point in our DFT code, 4 runs (161 atoms): 501 to 868 s each on 16 vCPUs (AMD EPYC, Intel Xeon)."]}